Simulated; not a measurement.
{"formula": "Fr2KAmF6", "space_group": "Fm-3m", "property": "refractive index and optical absorption", "method": {"name": "r²SCAN by independent particles, moved to HSE06's gap, without excitons, local fields, phonons or spin–orbit coupling", "program": "dft", "known_error": "We have no test on magnets, and in our tests on 54 other crystals with direct gaps over 1.2 eV, it missed the refractive index measured below the gap by 3% on average."}, "notes": ["Spin–orbit coupling, which is left out, splits a partly filled f shell, and may change the gap and this spectrum markedly.", "The onsets share the error of HSE06's gap. We have no test on such magnets, and in our tests on four magnetic dioxides of actinides HSE06 missed the measured gap by 0.3 eV on average.", "The remaining notes are on the crystal's structure and ground state.", "Nearly all the compounds of Am and Fr from which the hull is built are copies of like elements' compounds, so a missing competing phase is likelier than usual.", "A partly filled 5f shell has several states in r²SCAN, and a calculation can end in one that is up to 0.1 eV per atom above the lowest, with another gap and another ranking of the magnetic orders. In our tests against measurement, r²SCAN bound trivalent americium too weakly, by about 0.8 eV for each Am atom, and tetravalent by 0.4. So it can make americium divalent where it really isn't.", "The ground state's moments on americium are the spins alone, without the orbital moments that spin–orbit coupling brings. In trivalent americium, the usual kind, the orbital moment cancels the spin, so americium may really have no moment.", "r²SCAN puts the filled 5f levels of americium too high and the empty ones too low, so the real gap may be much wider than r²SCAN's, as it was by 1.5 to 2 eV in our tests of three dioxides.", "With spin–orbit coupling a gap in r²SCAN is usually too narrow, so it needn't be nearer the real one than the gap without.", "r²SCAN can choose the wrong magnetic order, or give one to a crystal that really has none."], "caution": "Some of these results are doubtful; see the notes after them.", "structure": {"cell": {"a": 9.677}, "sites": [["Fr", "8c", 0.25, 0.25, 0.25], ["K", "4a", 0, 0, 0], ["Am", "4b", 0.5, 0.5, 0.5], ["F", "24e", 0.2652, 0, 0]], "relaxed_in": "r²SCAN", "starting_structure": "a guess, made by putting other elements into another crystal's structure, with its cell estimated from like compounds, by learned potentials and a fit to DFT's volumes"}, "values": {"refractive_index_at_long_wavelengths": 1.5, "electronic_permittivity": 2.24, "refractive_index_at_589_nm": 1.51, "abbe_number": 90, "onset_of_direct_absorption_at_1_per_μm_eV": 7.42, "onset_above_band_gap_eV": 3.73, "onset_of_direct_absorption_at_10_per_μm_eV": 7.7, "direct_absorption_at_589_nm_per_μm": 0, "efficiency_of_an_ideal_solar_cell_0.5_μm_thick_by_direct_absorption_percent": 0.1}, "ground_state": {"method": "r²SCAN", "program": "dft", "energy_above_hull_meV_per_atom": 0, "magnetic_order": "ferromagnetic", "kind_of_order_is_decided_in_this_method": false}, "notes_on_the_results": {"notes": ["Every transition is moved up by 2.81 eV, which makes the least direct gap 3.72 eV, as in HSE06. The band gap in HSE06 is 3.69 eV, and without phonons nothing is absorbed between the two.", "The transition across r²SCAN's least direct gap, at L, is forbidden or nearly so: its Kane energy 2|p|²/m is under 0.01 eV. No transition at that point up to 3.0 eV higher has a mean Kane energy of 1 eV.", "Direct absorption that is under 1 per μm, but can still matter in a thick piece, begins at the least direct gap of 3.72 eV.", "The polarisations' onsets lie close together: their spread, from where one reaches 1 per μm to where all do, is 0.04 eV.", "Up to 11 eV, the mean ε₂, smoothed by 0.1 eV, has peaks of 0.78 at 8.2 eV and 0.55 at 9.2 eV.", "The shift exceeds the gap that it corrects, so the strength of the absorption near the edge is uncertain. Where that absorption is strong, the index is uncertain too, even at long wavelengths. In a magnet one shift for all transitions is crude, and those within an ion's own shell, which colour many such crystals, are missing. Its magnetic order, with its orbitals, has less symmetry than the given structure, and so adds to any difference between polarisations. Domains, or warmth, would average that part out. With Am, spin–orbit coupling could lower the edge by anything from almost nothing to about 1.2 eV, and no value from this spectrum is corrected for that. If p, d or f levels of Am form a band edge, spin–orbit coupling mixes them, which can brighten a weak or forbidden transition, though not one that parity forbids. r²SCAN misplaces the f levels of Am, so the transitions from or to them are unreliable.", "The remaining notes are on the crystal's structure and ground state.", "The magnetic order is undecided, since the lowest states are too close to rank with confidence.", "A distortion to a lower symmetry strains the crystal by up to 0.6% and shifts atoms by up to 0.07 Å, which is averaged out in the structure that is given."]}, "run_times": {"this_property": ["HSE06 single point with band energies, 2 runs (10 atoms, 3×3×3 k-mesh, bands at 3 k-points, spin-polarised): 3.1 to 4.7 min each on 16 vCPUs (Intel Xeon).", "PBEsol+U single point, 2 runs (10 atoms, 16 k-points, spin-polarised): 12 to 15 s each on 4 vCPUs (Intel Xeon).", "PBEsol+U search for the lowest filling of the orbitals (10 atoms, 16 k-points, spin-polarised, light settings): 49 s on 4 vCPUs (Intel Xeon).", "r²SCAN single point with independent-particle optics, 2 runs (10 atoms, 6×6×6 k-mesh, spin-polarised): 2.1 min (1 k-point for the optics, 27 empty bands) and 17 min (55 empty bands, k·p interpolation between the k-points) on 4 vCPUs (Intel Xeon).", "Together these used 3.4 vCPU-hours."]}}